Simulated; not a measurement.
{"formula": "MnSn2(BO3)2", "space_group": "C2/m", "property": "magnetic ordering temperature, exchange couplings and magnons", "method": {"name": "r²SCAN+U+rVV10 (U = 1.7 eV on Mn) fit to collinear orders' energies, with a classical Monte Carlo", "program": "The DFT code and UppASD 6.0.2", "known_error": "On oxides and fluorides with a U it was mostly too low, and came within a quarter of the measured ordering temperature for 7 of 9 in our first test but only 1 of 11 in a second, where it gave 0.1 to 2 times the measured one, and it was far too high for a ferromagnetic iodide."}, "notes": ["These values belong to the calculated collinear order, which may well not be the real one, and another order would have others.", "The couplings are from the energies of collinear orders, with the relaxed crystal held. 10 runs were made, in cells of up to 22 atoms. The k-meshes have 32 to 40 points.", "They are fitted to E = −Σ J e·e over pairs of unit vectors, so a positive J favours parallel spins. There are 5 couplings, out to 8.4 Å, which take in those of longer bonds. The fit has no separate term for 2 bonds within that reach, the shortest at 8.24 Å, so their couplings are either missing or taken in by others. They have as many terms as there are energies, so nothing tests the fit.", "The model leaves out anisotropy, which can hold a collinear order against a small gain.", "The Curie–Weiss temperature is much rougher than an ordering temperature, and can have the wrong sign where couplings compete.", "A coupling's neighbours are the number of such pairs that an atom of its first site has, on average.", "With the same couplings, quantum spins S would have mean-field and Curie–Weiss temperatures (S + 1)/S times as large as these classical ones.", "With a U the couplings and magnons may still be too strong. Classical spins order too low, which can hide that in the temperature.", "The values leave out spin–orbit coupling.", "The remaining notes are on the crystal's structure and ground state.", "In our tests on oxides of divalent Mn or Ni, the gap in r²SCAN with a U was mostly too narrow, by up to 1.8 eV.", "r²SCAN+U+rVV10 can choose the wrong magnetic order, or give one to a crystal that really has none."], "caution": "Some of these results are doubtful; see the notes after them.", "values": {"neel_temperature_K": 3.1, "mean_field_temperature_K": 17, "curie_weiss_temperature_K": -19, "model_keeps_the_order": false, "magnon_bandwidth_meV": null, "mean_spins_with_what_they_induce_μB": {"Mn": 5.0}, "chief_couplings": [{"pair": "Mn–Mn", "distance_Å": 5.0, "neighbours": 4, "spins": "half opposed", "J_meV": -0.18}, {"pair": "Mn–Mn", "distance_Å": 5.68, "neighbours": 2, "spins": "opposed", "J_meV": -2.08}, {"pair": "Mn–Mn", "distance_Å": 6.22, "neighbours": 2, "spins": "opposed", "J_meV": -0.05}, {"pair": "Mn–Mn", "distance_Å": 7.62, "neighbours": 4, "spins": "half opposed", "J_meV": 0.01}, {"pair": "Mn–Mn", "distance_Å": 8.42, "neighbours": 4, "spins": "parallel", "J_meV": 0.0}]}, "structure": {"cell": {"a": 8.235, "b": 5.677, "c": 6.223, "beta": 96.29}, "sites": [["Mn", "2a", 0, 0, 0], ["Sn", "4i", 0.2966, 0, 0.6755], ["B", "4i", 0.4001, 0, 0.156], ["O", "4i", 0.2617, 0, 0.0133], ["O", "8j", -0.0186, 0.2952, 0.2271]], "relaxed_in": "r²SCAN+U+rVV10 (U = 1.7 eV on Mn)", "starting_structure": "a calculated one from the Alexandria database"}, "ground_state": {"method": "r²SCAN+U+rVV10", "program": "dft", "energy_above_hull_meV_per_atom": 156, "magnetic_order": "antiferromagnetic"}, "notes_on_the_results": {"notes": ["All of one atom's couplings add up to: Mn +4.27 meV. In such a sum each counts as positive where it favours this order. In the model, parallel spins lie 4.6 meV per spin above this order, with the structure held.", "Cooled in UppASD, the model ends in a spiral or canted state, 0.01 meV per spin below this order. That gain is 0.2% of the cooled state's energy. In that state the Mn–Mn pairs at 5.00 Å that are parallel in this order have a mean cosine of +0.17, and the Mn–Mn pairs at 5.00 Å that are opposed in this order have a mean cosine of −0.31.", "In a classical Monte Carlo (UppASD) the cooled state orders at 3.1 K, against 17 K in mean field. That state isn't the collinear order that was calculated, but is nearly level with it and has no net moment either, so its temperatures are taken for the crystal's. In one direction its order has next to no stiffness, since its layers or chains are hardly coupled or since couplings cancel, and a lone layer or chain of such spins never quite orders. So the Monte Carlo's figure is only an estimate: the temperature at which the order spreads across the finite sample that was simulated, or across one of its layers. Whether and where the real crystal orders would depend on its anisotropy and on quantum fluctuations, which are left out.", "The remaining notes are on the crystal's structure and ground state.", "The crystal's relaxation moved far from the starting structure."]}, "run_times": {"this_property": ["r²SCAN+U+rVV10 single point, 10 runs (22 atoms, spin-polarised): from 6 s to 15 s (both of those: 36 k-points) on 16 vCPUs (AMD EPYC), summing to 92 s.", "UppASD, classical Heisenberg Monte Carlo temperature scan with the model's ground state and spin waves (2 spins and 16 couplings per cell, supercells of some thousands of spins): 24 s on 16 vCPUs (AMD EPYC).", "Together these used 31 vCPU-minutes."]}}